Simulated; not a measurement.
{"formula": "SrS2", "space_group": "I4/mcm", "property": "point defect", "of": {"defect": "interstitial H"}, "method": {"name": "r²SCAN supercell at one k-point, searched from several starting structures in PBEsol, corrected for its size, and set against HSE06's band edges", "program": "VASP 6.6.1, with our DFT code for the band edges and the permittivity, and pydefect 0.10.1 for the correction", "known_error": "Hydrogen's levels were 0.07 eV from measured ones on average in eight semiconductors, and localised holes were up to 0.8 eV too deep; formation energies were 0.5 eV off for Schottky and Frenkel pairs, nearly all in halides, and a like calculation of neutral oxygen vacancies was 0.8 eV off."}, "notes": ["Charges from +1 to −1 were calculated, in a supercell of 48 atoms whose images lie 11.6 Å apart. There, at one mean-value k-point, away from Γ, VASP relaxed eleven defect structures with PBEsol, and then, with r²SCAN, the best at each charge that the defect held. A relaxation stops, often at its first step in the second functional, once it is predicted to gain under 4 meV more in the first or 8 meV in the second, and that gain is counted. One that runs out of steps may have up to 50 meV left. The size correction (after Kumagai and Oba) uses a static permittivity of 9.2 to 9.5 by axis.", "The remaining notes are on the crystal's structure and ground state.", "The measured crystal that matches it was made under high pressure, and may be only metastable at normal pressure.", "The gap in r²SCAN is typically 20 to 30% too narrow, by our tests."], "caution": "Some of these results are doubtful; see the notes after them.", "structure": {"cell": {"a": 6.128, "c": 7.683}, "sites": [["Sr", "4a", 0, 0, 0.25], ["S", "8h", 0.1218, 0.6218, 0]], "relaxed_in": "r²SCAN", "starting_structure": "a measured one from the Crystallography Open Database"}, "values": {"host_band_gap_eV": 2.35, "stable_charges": [1, 0, -1], "transition_levels": [{"charges": "+1/0", "above_valence_band_eV": null, "below_conduction_band_eV": null}, {"charges": "0/-1", "above_valence_band_eV": 0.63, "below_conduction_band_eV": 1.72, "kind": "hole localised at the defect"}], "formation_energy_with_fermi_level_at_valence_band_top_eV": {"+1": 1.32, "0": 1.64, "-1": 2.27}, "formation_energy_with_fermi_level_in_mid_gap_eV": 1.09, "growth_for_these_energies": {"favours_the_defect": "most", "chemical_potentials_from_elements_at_0_K_eV": {"H": -0.71}, "in_equilibrium_with": ["H₂ gas at 1000 K and 1 bar"]}, "unpaired_electrons": {"+1": 0, "0": 1, "-1": 0}, "capture_of_a_carrier": {"charge_before": 0, "captures": "electron", "zero_phonon_line_eV": 1.72, "relaxation_energy_eV": 0.45, "mean_phonon_energy_meV": 30, "huang_rhys_factor": 15.1, "classical_barrier_to_nonradiative_capture_eV": 0.9, "emission_peak_if_radiative_eV": 1.27, "emission_width_at_300_K_eV": 0.38}}, "ground_state": {"method": "r²SCAN", "program": "our DFT code", "energy_above_hull_meV_per_atom": 22, "magnetic_order": "none"}, "notes_on_the_results": {"notes": ["Aligned by the mean electrostatic potential, HSE06's valence-band top lies 0.40 eV below r²SCAN's, and its conduction-band bottom 0.27 eV above r²SCAN's, whose gap is 1.68 eV with the supercell's settings. Unless it is said below, a deep level stays put while those edges move, so its depth changes by that edge's shift.", "The level (+1/0) isn't settled, since if the localised hole comes out too deep, it comes out too near the valence band. The crossing (+1/−1) doesn't depend on that, and lies 0.47 eV above the valence-band top. At the level (0/−1) the hole is localised on and around one S (one with 1 H and 4 Sr neighbours). Its energy is taken from the orbital that it empties, in the distorted cell with that orbital filled, since r²SCAN would spread it out, and moves with the valence-band top from r²SCAN to HSE06.", "At a charge of +1, it has 1 S at 1.36 Å. At a charge of −1, it has 2 S at 1.58 Å. At a charge of 0 the defect has the localised hole. 39% of its orbital is on one S, with 38% on another S nearby. The first S's bond to H, of 1.58 Å, shortens by 0.06 Å, and its 4 bonds to Sr, of 2.92 Å, lengthen by between 0.05 and 0.09 Å. Farther out, two S at 3.17 to 6.23 Å move most, by 0.12 Å.", "At a charge of 0 the defect can capture an electron from the conduction-band bottom, which frees 1.72 eV. The atoms then move, by 2.3 amu^½ Å in mass-weighted distance, and give 0.45 eV to phonons, so the emission peaks at 1.27 eV. Of that relaxation, 0.21 eV is the correction for the cell's size, mostly for the ions' polarisation beyond it. The motion and its forces are only those within the cell. By the forces that set off that motion, the phonons' mean energy is 30 meV, and so the Huang–Rhys factor is 15. That makes the band 0.27 eV wide at half its height in the cold, and 0.38 eV at 300 K. The two states' parabolas cross 0.90 eV up, which is the classical barrier to capture without light. Any error in HSE06's gap passes into these energies. Stiff modes rule the phonons' mean energy, so the Huang–Rhys factor is a lower bound. The electron is taken from its band's edge, though by this method it first traps itself in this crystal, by 0.83 eV, which would lower the zero-phonon line by as much. In our tests in GaN, this method's emission peaks were 0.15 to 0.9 eV too low.", "These numbers aren't settled, and are only for information. Counted from the valence-band top, the runs put the level (+1/0) at 0.32 eV.", "H₂ is taken as no richer than at 1000 K and 1 bar, and all else is at 0 K. Steam and hydrogen's other gaseous compounds are counted only as solids at 0 K, so in a crystal that hydrogen reduces easily the true formation energy is higher. With the Fermi level less than 0.08 eV below the conduction-band bottom its energy is below zero, so it would form until it had pushed the Fermi level back.", "The charge 0 is stable by only 0.15 eV, which is within this method's error, so it may not be stable at all. Only the nearest neighbours are listed, so longer bonds may be left out.", "The remaining notes are on the crystal's structure and ground state.", "Only estimates put some other structures of this formula higher, so one may still be lower. They rest partly on a stored DFT result in ABINIT's r²SCAN, shifted by a fit to the scale of our DFT code's r²SCAN, and partly on a structure that a learned potential relaxed, and DFT didn't."]}, "run_times": {"this_property": ["Our DFT code, r²SCAN single point (6 atoms, 75 k-points): 6 s on 4 vCPUs (Intel Xeon Platinum 8259CL).", "Our DFT code, HSE06 single point with band energies (6 atoms, 75 k-points, bands at 4 k-points): 20 s on 16 vCPUs (Intel Xeon).", "Our DFT code, r²SCAN single point with band energies (6 atoms, 5×5×5 k-mesh, bands at 4 k-points): 7 s on 4 vCPUs (Intel Xeon).", "Our DFT code, r²SCAN DFPT Γ-point phonons, permittivity and Born charges with their ground state (6 atoms, 5×5×5 k-mesh, further k-points of its own for the field's response): 10 s on 16 vCPUs (AMD EPYC).", "pydefect, finite-size charge corrections, 24 runs: 1 to 4 s each on 4 vCPUs, summing to 59 s.", "Its runs, timed or not, include those on the perfect crystal, and any on an element, but not those behind its hull of competing phases."]}}